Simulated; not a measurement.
{"formula": "BeCl2", "space_group": "Ibam", "property": "relaxed structure and ground state", "method": {"name": "PBE", "program": "dft", "in_general": "The crystal is relaxed with density functional theory in a plane-wave PAW code, using PBE, a GGA functional, with spin. DFT starts from a learned potential's guess (PET-MAD or PET-OMat) where that lies near the starting structure, and from the starting structure too where the guess goes far. A few collinear magnetic orders are tried wherever a moment survives, and the relaxation keeps the starting symmetry unless such an order lowers it. All this is at 0 K, for perfectly ordered crystals, without zero-point energy, spin–orbit coupling, a Hubbard U or long-range dispersion forces."}, "caution": "Some of these results are doubtful; see the notes after them.", "structure": {"cell": {"a": 6.111, "b": 11.149, "c": 5.251}, "sites": [["Be", "4a", 0, 0, 0.25], ["Cl", "8j", 0.18, 0.0987, 0]], "relaxed_in": "PBE", "starting_structure": "a measured one from the Crystallography Open Database", "before_relaxation": {"space_group": "Ibam", "cell": {"a": 5.285, "b": 9.807, "c": 5.227}, "sites": [["Be", "4a", 0, 0, 0.25], ["Cl", "8j", 0.207, 0.1117, 0]]}}, "values": {"volume_Å3_per_atom": 29.81, "density_g_per_cm3": 1.48, "formation_energy_eV_per_atom": -1.476, "band_gap_eV": 6.24, "least_direct_gap_eV": 6.32, "magnetic_order": "none"}, "measured": ["Measured at an unlisted temperature: a = 5.285 Å, b = 9.807 Å and c = 5.227 Å (Zhurnal Neorganicheskoi Khimii 45, 1619, 2000; COD 1526848). The relaxed volume is 32.1% larger. In the measured cell, the relaxed fractional coordinates put every atom within 0.20 Å of its measured place."], "notes_on_the_results": {"notes": ["Relaxed BeCl₂: space group Ibam, 6 atoms in the primitive cell, 29.81 Å³ per atom, 1.48 g/cm³", "Neighbours: Be has 4 Cl at 2.04 Å [BeCl₄ tetrahedron, angles 100 to 115°]. Cl has 2 Be at 2.04 Å (80° apart). The shortest Be–Be distance is 2.63 Å.", "The strongest bonds, judged by their lengths, form chains, and the shortest contact between those is Cl–Cl at 4.36 Å.", "Formation energy: −1.476 eV per atom, from hcp Be (space group P6_3/mmc) and Cl₂ molecules.", "Magnetism: no moments survive from a start with parallel spins.", "Band gap (PBE): 6.24 eV, indirect, from the zone-boundary point k = (0.5, 0.5, 0) to Γ. The least direct gap is 6.32 eV, at Γ. Here k is in the reciprocal axes of the conventional cell."], "on_the_method": {"caveats": ["Its layers, chains or molecules are all but unbound in this functional, so its volume probably depends on where the relaxation stopped."]}}, "run_times": {"this_calculation": ["PBE single point (6 atoms, 72 k-points, spin-polarised): 8 s on 4 vCPUs (Intel Xeon).", "PBE relaxation, 3 runs (6 atoms): from 6 s (48 k-points, 2 steps) to 11 s (72 k-points, 10 steps) on 4 vCPUs (AMD EPYC), summing to 24 s.", "PBE single point with band energies, 2 runs (6 atoms, 48 k-points): 4 s (bands at 11 k-points) and 6 s (bands at 76 k-points) on 4 vCPUs (AMD EPYC).", "Together these used 2.8 vCPU-minutes."]}}